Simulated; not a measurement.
{"formula": "CrV6Sb3O24", "space_group": "R3", "property": "refractive index and optical absorption", "method": {"name": "r²SCAN+U by independent particles, moved to HSE06's gap, without excitons, local fields, phonons or spin–orbit coupling", "program": "dft", "known_error": "We have no test on magnets, and in our tests on 54 other crystals with direct gaps over 1.2 eV, it missed the refractive index measured below the gap by 3% on average."}, "notes": ["In a magnet one shift for all transitions is crude, and those within an ion's own shell, which colour many such crystals, are missing. If p, d or f levels of Sb form a band edge, spin–orbit coupling mixes them, which can brighten a weak or forbidden transition, though not one that parity forbids.", "The onsets share the error of HSE06's gap. In our tests on 44 magnetic insulators of 3d metals, HSE06 missed the measured gap, mostly an edge of absorption, by 0.7 eV on average, and was usually too wide.", "Coordinates of k are in the reciprocal axes of the conventional cell.", "The remaining notes are on the crystal's structure and ground state.", "In our tests on oxides, the gap in r²SCAN with a U missed measured ones by 0.5 eV on average, and was about as often too wide as too narrow.", "r²SCAN+U can choose the wrong magnetic order, or give one to a crystal that really has none."], "caution": "The crystal's structure or ground state is in some doubt; see the notes after the results.", "values": {"refractive_index_at_long_wavelengths": 1.93, "electronic_permittivity": 3.73, "refractive_index_at_589_nm": 1.99, "refractive_index_at_589_nm_by_polarisation": {"across c": 2.0, "along c": 1.99}, "birefringence_at_long_wavelengths": 0.009, "birefringence_at_589_nm": 0.01, "abbe_number": 21, "onset_of_direct_absorption_at_1_per_μm_eV": 3.67, "onset_above_band_gap_eV": 0.21, "onset_of_direct_absorption_at_10_per_μm_eV": 4.48, "direct_absorption_at_589_nm_per_μm": 0, "efficiency_of_an_ideal_solar_cell_0.5_μm_thick_by_direct_absorption_percent": 0.7}, "structure": {"cell": {"a": 8.875, "c": 23.284}, "sites": [["Cr", "3a", 0, 0, -0.0045], ["V", "9b", 0.002, 0.2825, 0.1036], ["V", "9b", 0.0074, 0.7197, 0.6029], ["Sb", "3a", 0, 0, 0.2091], ["Sb", "3a", 0, 0, 0.4985], ["Sb", "3a", 0, 0, 0.7133], ["O", "9b", 0.071, 0.8628, 0.2558], ["O", "9b", -0.0154, 0.1692, 0.7629], ["O", "9b", 0.01, 0.1842, 0.0445], ["O", "9b", 0.0792, 0.8711, 0.5476], ["O", "9b", 0.1971, 0.4617, 0.8265], ["O", "9b", 0.1546, 0.6611, 0.6123], ["O", "9b", 0.2073, 0.4588, 0.1169], ["O", "9b", 0.1553, 0.6724, 0.3318]], "relaxed_in": "r²SCAN+U (U = 1 eV on Cr and 1 eV on V)", "starting_structure": "a guess, made by putting other elements into another crystal's structure, and relaxing or resizing it with learned potentials"}, "ground_state": {"method": "r²SCAN+U", "program": "dft", "energy_above_hull_meV_per_atom": 0, "magnetic_order": "ferromagnetic", "kind_of_order_is_decided_in_this_method": false}, "notes_on_the_results": {"notes": ["Every transition is moved up by 1.21 eV, which makes the least direct gap 3.58 eV, as in HSE06. The band gap in HSE06 is 3.46 eV, and without a phonon or the flip of a spin nothing is absorbed between the two.", "The transition across r²SCAN+U's least direct gap, at a point near k = (0, 0, 0.99), is weak: its Kane energy 2|p|²/m is 0.03 eV, as a mean over polarisations (0.04 across c and 0.00 along c). The first transition at that point whose mean Kane energy is 1 eV or more lies 1.72 eV higher.", "The polarisations' onsets lie close together: their spread, from where one reaches 1 per μm to where all do, is 0.03 eV.", "Up to 11 eV, the mean ε₂, smoothed, has peaks of 4.6 at 5.6 eV, 5.0 at 7.1 eV and 4.3 at 9.3 eV.", "The remaining notes are on the crystal's structure and ground state.", "The crystal's relaxation moved far from the starting structure.", "The magnetic order is undecided, since the lowest states are too close to rank with confidence. The spins lie 8.9 Å or more apart and hardly couple, so they would be paramagnetic at all but the lowest temperatures.", "The gap depends on the order: in r²SCAN+U and on the same k-points, another state, with opposed spins and no net moment, has a gap that is 0.06 eV wider."]}, "run_times": {"this_property": ["HSE06 single point with band energies (34 atoms, 16 k-points, bands at 4 k-points, spin-polarised): 3.2 min on 16 vCPUs (AMD EPYC).", "r²SCAN+U single point with independent-particle optics, 2 runs (34 atoms, 108 k-points, spin-polarised): 2.1 min (1 k-point for the optics, 85 empty bands) and 27 min (144 empty bands) on 16 vCPUs (AMD EPYC).", "Together these used 8.5 vCPU-hours."]}}